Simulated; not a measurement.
{"formula": "Cs7Np3O6Cl12", "space_group": "I-43d", "property": "relaxed structure and formation energy", "method": {"name": "r²SCAN+U (U = 1 eV on Np)", "program": "dft", "known_error": "On 18 oxides and halides of Np and Pu in our tests, each left out of the fit of its elements' energies, it missed measured formation enthalpies by 0.04 eV per atom on average, but, partly against estimated enthalpies, it put some halides 0.05 to 0.27 too low."}, "notes": ["A learned potential took the relaxation's first steps, and DFT finished it. No distortion of lower symmetry was looked for, except any that an order of spins or orbitals brings, so the crystal may be unstable against one.", "The hull is built from a list of measured and predicted phases of these elements, in the same method. Most of those were relaxed by a learned potential and then loosely by DFT, which in a few left the potential's cell as it was.", "The energies of the metals with a U, and of O₂, F₂ and Cl₂, each have a shift that is fitted to measured formation enthalpies.", "In our tests on halides, partly against estimated enthalpies, the method favoured trivalent Np too much, by up to 0.25 eV per atom, which bears on the energy above the hull.", "The states at the Fermi level are averaged over about 0.1 eV.", "A label such as Cs1 counts that element's sites, in the structure's order.", "The formation energy is relative to bcc Cs, Np's fitted energy, O₂'s fitted energy and Cl₂'s fitted energy.", "Our list of phases has no other structure of this formula, so none was compared.", "The moments on neptunium are the spins alone, without the orbital moment, which opposes the spin and is usually as large or larger. The real moments on neptunium, and their order, may be quite different, or they may vanish.", "Neptunium has no stable isotope, so this crystal is radioactive.", "r²SCAN+U can choose the wrong magnetic order, or give one to a crystal that really has none."], "caution": "Some of these results are doubtful; see the notes after them.", "values": {"formation_energy_eV_per_atom": -2.43, "energy_above_hull_meV_per_atom": 0, "band_gap_eV": 0.0, "states_at_fermi_level_per_eV_per_atom": 0.54, "unenhanced_sommerfeld_coefficient_mJ_per_K2_per_mol_of_atoms": 1.27, "density_g_per_cm3": 4.15, "volume_Å3_per_atom": 30.92, "magnetic_order": "ferromagnetic", "kind_of_order_is_decided_in_this_method": false, "net_moment_μB_per_formula_unit": 4.0, "dimensions_of_bonding": 3, "is_polar": false, "nearest_neighbours_Å": {"Np–O": 1.77, "Np–Cl": 2.7, "Cs–O": 3.19, "Cs–Cl": 3.54}, "neighbours": {"Cs1": "8 Cl (4 at 3.54 and 4 at 3.57 Å)", "Cs2": "3 O at 3.19 Å and 9 Cl (6 at 3.74 and 3 at 4.30 Å) [distorted CsO₃Cl₉ cuboctahedron]", "Np": "2 O at 1.77 Å (180° apart) and 4 Cl at 2.70 Å [NpO₂Cl₄ octahedron, uneven bonds]", "O": "1 Np at 1.77 Å and 2 Cs at 3.19 Å", "Cl": "1 Np at 2.70 Å and 5 Cs (4 at 3.54 to 3.74 and 1 at 4.30 Å)"}, "lowest_mixture_of_other_formulas": [{"formula": "Cs2NpO2Cl4", "space_group": "C2/m", "share_of_atoms": 0.643, "formation_energy_eV_per_atom": -2.374, "structure_is_by_analogy": true}, {"formula": "Cs3NpO2Cl4", "space_group": "C2/c", "share_of_atoms": 0.357, "formation_energy_eV_per_atom": -2.525, "structure_is_from": "the Materials Project"}], "energy_above_that_mixture_meV_per_atom": -1}, "structure": {"cell": {"a": 15.129}, "sites": [["Cs", "12a", 0.375, 0, 0.25], ["Cs", "16c", 0.1019, 0.1019, 0.1019], ["Np", "12b", 0.875, 0, 0.25], ["O", "24d", 0.7577, 0, 0.25], ["Cl", "48e", 0.0607, 0.4179, 0.8697]], "relaxed_in": "r²SCAN+U (U = 1 eV on Np)", "before_relaxation": {"source": "a calculated one from the Materials Project", "space_group": "I-43d", "cell": {"a": 15.377}, "sites": [["Cs", "12a", 0.375, 0, 0.25], ["Cs", "16c", 0.102, 0.102, 0.102], ["Np", "12b", 0.875, 0, 0.25], ["O", "24d", 0.7572, 0, 0.25], ["Cl", "48e", 0.0592, 0.4157, 0.8699]]}}, "notes_on_the_results": {"notes": ["The relaxed crystal is itself among the listed phases, one from the Materials Project, and the Materials Project or the COD lists a sample in its space group.", "The magnetic order is undecided, since the lowest states are too close to rank with confidence. The spins lie 7.1 Å or more apart and hardly couple, so they would be paramagnetic at all but the lowest temperatures.", "Occupations of the f shells' natural orbitals, out of 1 for each spin, with U = 1 eV on Np: Np, majority 1.00, 0.62, 0.45, 0.28, 0.25, 0.07, 0.04 and minority 0.57, 0.23 × 2, 0.06 × 2, 0.03, 0.00. These 5f orbitals are found without spin–orbit coupling, which would mix them, so the real states are combinations of them.", "The electrons with a U may settle in several states, and this is the lowest that a search found in this cell. The orbitals with a U have less symmetry than the starting structure, and the atoms were free to follow.", "Any gap is under 0.05 eV. Its Fermi level lies less than 0.1 eV above a gap of about 1.4 eV, with 2 electrons between them for every 56 atoms, and less than 0.1 eV below a gap of about 1.2 eV, with 4 holes between them for every 56 atoms.", "A further run with spin–orbit coupling didn't finish.", "The crystal comes out as a metal with its U, which suits insulators: a U favours moments, and an order of charges or orbitals that would open a gap can be missed."]}, "run_times": {"relaxation_and_ground_state": ["The learned potential PET-OMat, first guess at the structure, which DFT may not use (56 atoms): 9 s on 4 vCPUs (AMD EPYC).", "r²SCAN+U single point, 10 runs (56 atoms): from 59 s (3×3×3 k-mesh, light settings) to 16 min (3×3×3 k-mesh, spin-polarised, light settings) on 16 vCPUs, summing to 44 min.", "r²SCAN+U search for the lowest filling of the orbitals (56 atoms, 2 k-points, spin-polarised, light settings): 39 min on 16 vCPUs (AMD EPYC).", "r²SCAN+U search for the lowest filling of the orbitals (56 atoms, 2 k-points, spin-polarised, light settings): 5.1 min on 4 vCPUs (Intel Xeon).", "r²SCAN+U relaxation, 3 runs (56 atoms, spin-polarised): from 27 min (3×3×3 k-mesh, 4 steps) to 41 min (3×3×3 k-mesh, 8 steps) on 16 vCPUs (AMD EPYC), summing to 95 min.", "r²SCAN+U relaxation, with its SCF unconverged, 6 runs (56 atoms, 4×4×4 k-mesh, spin-polarised): from 36 min to 4.0 h (1 step) on 32 vCPUs (AMD EPYC), summing to 13 h.", "r²SCAN+U relaxation, out of memory, 3 runs (56 atoms, 4×4×4 k-mesh, spin-polarised): 12 to 34 s each on 32 vCPUs (AMD EPYC), summing to 62 s.", "r²SCAN+U single point with band energies, 2 runs (56 atoms, 4×4×4 k-mesh, spin-polarised): 17 min (bands at 37 k-points) and 20 min (bands at 16 k-points) on 32 vCPUs (Intel Xeon).", "r²SCAN+U single point with density of states (56 atoms, 3×3×3 k-mesh, 6×6×6 k-mesh for the density of states, spin-polarised): 8.4 min on 32 vCPUs (Intel Xeon).", "r²SCAN+U+SOC single point with density of states, with its SCF unconverged (56 atoms, 3×3×3 k-mesh, 6×6×6 k-mesh for the density of states): 2.2 h on 32 vCPUs (AMD EPYC).", "r²SCAN+U+SOC single point with density of states, out of memory, 2 runs (56 atoms, 3×3×3 k-mesh, 6×6×6 k-mesh for the density of states): 10 to 20 s each on 32 vCPUs (Intel Xeon).", "Together these used 569 vCPU-hours."]}}